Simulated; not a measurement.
{"formula": "Ag6ZnIn", "space_group": "P4/mmm", "property": "relaxed structure and formation energy", "method": {"name": "r²SCAN", "program": "dft", "known_error": "On alloys and other crystals with few anions or none in our tests, it missed measured formation enthalpies by 0.05 eV per atom and volumes by 1.5% on average. Its competing phases and elements may have used any of our builds. Put on one zero, their energies agreed within 0.13 meV per atom in nine of ten, but about one magnetic run in fifty ended in another state."}, "notes": ["The hull is built from a list of measured and predicted phases of these elements, in the same method. Most of those were relaxed by a learned potential and then loosely by DFT, which in a few left the potential's cell as it was.", "In our tests the cohesive energies of 22 transition metals missed by 0.4 eV per atom on average, and a compound carries its elements' errors in proportion.", "The states at the Fermi level are averaged over about 0.1 eV.", "A label such as Ag1 counts that element's sites, in the structure's order.", "The formation energy is relative to fcc Ag, hcp Zn and tetragonal In."], "caution": "Some of these results are doubtful; see the notes after them.", "structure": {"cell": {"a": 5.835, "c": 4.095}, "sites": [["Ag", "2e", 0, 0.5, 0.5], ["Ag", "4j", 0.2427, 0.2427, 0], ["Zn", "1b", 0, 0, 0.5], ["In", "1d", 0.5, 0.5, 0.5]], "relaxed_in": "r²SCAN", "before_relaxation": {"source": "a calculated one from the Alexandria database", "space_group": "Amm2", "cell": {"a": 4.55, "b": 7.009, "c": 9.053}, "sites": [["Ag", "2a", 0, 0, 0], ["Ag", "2a", 0, 0, 0.4625], ["Ag", "4d", 0, 0.2158, 0.7304], ["Ag", "4e", 0.5, 0.2402, 0.9638], ["Zn", "2b", 0.5, 0, 0.7029], ["In", "2b", 0.5, 0, 0.2228]]}}, "values": {"formation_energy_eV_per_atom": -0.024, "energy_above_hull_meV_per_atom": 18, "cohesive_energy_eV_per_atom": 2.66, "band_gap_eV": 0.0, "states_at_fermi_level_per_eV_per_atom": 0.27, "unenhanced_sommerfeld_coefficient_mJ_per_K2_per_mol_of_atoms": 0.65, "density_g_per_cm3": 9.85, "volume_Å3_per_atom": 17.43, "magnetic_order": "none", "dimensions_of_bonding": 3, "is_polar": false, "nearest_neighbours_Å": {"Ag–Ag": 2.83, "Ag–Zn": 2.86, "Ag–In": 2.92}, "neighbours": {"Ag1": "8 Ag at 2.91 Å, 2 Zn at 2.92 Å and 2 In at 2.92 Å [cuboctahedron]", "Ag2": "8 Ag (2 at 2.83, 4 at 2.91 and 2 at 3.00 Å), 2 Zn at 2.86 Å and 2 In at 2.95 Å [cuboctahedron]", "Zn": "12 Ag (8 at 2.86 and 4 at 2.92 Å) [cuboctahedron]", "In": "12 Ag (4 at 2.92 and 8 at 2.95 Å) [cuboctahedron]"}, "lowest_mixture_of_other_formulas": [{"formula": "Ag5In", "space_group": "C2/m", "share_of_atoms": 0.375, "formation_energy_eV_per_atom": -0.04, "structure_is_from": "Alexandria"}, {"formula": "Ag2Zn", "space_group": "P-62m", "share_of_atoms": 0.375, "formation_energy_eV_per_atom": -0.038, "structure_is_from": "Alexandria"}, {"formula": "Ag3In", "space_group": "Pmmn", "share_of_atoms": 0.25, "formation_energy_eV_per_atom": -0.054, "structure_is_by_analogy": true}], "energy_above_that_mixture_meV_per_atom": 18}, "notes_on_the_results": {"notes": ["DFT reaches this structure both by itself and after a learned potential has taken the relaxation's first steps. No distortion of lower symmetry was looked for, except any that an order of spins or orbitals brings, so the crystal may be unstable against one.", "The crystal's relaxation began in space group Amm2 with 8 atoms in the primitive cell, and ended within 0.03 Å of the higher symmetry of space group P4/mmm.", "Another structure of this formula, one from Alexandria in space group Cmmm, lies 3 meV per atom above the crystal, which counts as a tie, and has nearly the same volume.", "No lower state came from starting with parallel spins."]}, "run_times": {"relaxation_and_ground_state": ["The learned potential PET-MAD, first guess at the structure, which DFT may not use (8 atoms): 12 s on 4 vCPUs (AMD EPYC).", "r²SCAN single point, 5 runs (8 atoms): from 12 s (216 k-points, light settings) to 20 s (216 k-points, spin-polarised, light settings) on 4 vCPUs (AMD EPYC), summing to 79 s.", "r²SCAN relaxation, 4 runs (8 atoms): from 16 s (300 k-points, 8 steps) to 29 s (288 k-points, 13 steps) on 16 vCPUs (AMD EPYC), summing to 80 s.", "r²SCAN relaxation (8 atoms, 90 k-points, 5 steps): 16 s on 4 vCPUs (AMD EPYC).", "r²SCAN single point with band energies (8 atoms, 300 k-points, bands at 240 k-points): 9 s on 16 vCPUs (AMD EPYC).", "Together these used 31 vCPU-minutes."]}}